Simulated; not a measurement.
{"series": "Ge on Al in AlAs", "what_changes": "the dopant's concentration, and with it the shape of its ordered array", "about": "These values are gathered from the members' own records, and the series may have further members that aren't given here. A pair of members is compared in the methods that have both. The methods disagree on it if two put it in opposite orders, each by more than any stated margin, and it's otherwise too close to tell if one is within that margin. Signs are counted likewise. A percentage is null where the mean size is within the margin. Agreement between methods doesn't show that they're right.", "quantities": [{"quantity": "free electrons for each dopant, with holes negative", "methods_and_checks": ["Plane-wave PAW calculations in VASP 6.6.1 (our patched build) of ordered supercells with the undoped lattice, on r²SCAN's structures (with rVV10 in a layered host), with no spin–orbit coupling. Our own script unfolds their bands onto the host's."], "members": [{"member": "1.56% of the Al sites (3.4×10²⁰ cm⁻³)", "note": "In r²SCAN, TASK and LAK it has a moment. In TASK and LAK other states lie between the host's edges, so the cell's own gap is narrower.", "r²SCAN": 0.0, "TASK": 0.0, "LAK": 0.0}, {"member": "3.12% of the Al sites (6.8×10²⁰ cm⁻³)", "note": "In HSE06, r²SCAN, TASK and LAK it has a moment. In HSE06, TASK and LAK other states lie between the host's edges, so the cell's own gap is narrower.", "HSE06": 0.0, "r²SCAN": 0.0, "TASK": 0.0, "LAK": 0.0}, {"member": "6.25% of the Al sites (1.4×10²¹ cm⁻³)", "note": "In HSE06, r²SCAN, TASK and LAK it has a moment. In r²SCAN its carriers are neither clearly free nor clearly bound. In HSE06, TASK and LAK other states lie between the host's edges, so the cell's own gap is narrower.", "HSE06": 0.0, "TASK": 0.0, "LAK": 0.0}], "agreement": {"margin": 0.15, "all methods": {"on_each_member's_sign": {"agree": 0, "disagree": 0, "too_close_to_tell": 3}, "on_each_pair's_order": {"agree": 0, "disagree": 0, "too_close_to_tell": 3}}, "LAK against TASK": {"on_each_member's_sign": {"agree": 0, "disagree": 0, "too_close_to_tell": 3}, "on_each_pair's_order": {"agree": 0, "disagree": 0, "too_close_to_tell": 3}, "mean_difference": 0.0, "mean_absolute_difference_as_percent_of_the_mean_size": null, "mean_absolute_difference_in_changes_between_members_as_percent_of_their_mean_size": null}, "r²SCAN against TASK": {"on_each_member's_sign": {"agree": 0, "disagree": 0, "too_close_to_tell": 2}, "on_each_pair's_order": {"agree": 0, "disagree": 0, "too_close_to_tell": 1}, "mean_difference": 0.0, "mean_absolute_difference_as_percent_of_the_mean_size": null, "mean_absolute_difference_in_changes_between_members_as_percent_of_their_mean_size": null}, "HSE06 against TASK": {"on_each_member's_sign": {"agree": 0, "disagree": 0, "too_close_to_tell": 2}, "on_each_pair's_order": {"agree": 0, "disagree": 0, "too_close_to_tell": 1}, "mean_difference": 0.0, "mean_absolute_difference_as_percent_of_the_mean_size": null, "mean_absolute_difference_in_changes_between_members_as_percent_of_their_mean_size": null}}}, {"quantity": "the gap between the cell's own filled and empty bands, at the undoped lattice, in eV", "methods_and_checks": ["Plane-wave PAW calculations in VASP 6.6.1 (our patched build) of ordered supercells with the undoped lattice, on r²SCAN's structures (with rVV10 in a layered host), with no spin–orbit coupling. Our own script unfolds their bands onto the host's. It's over the k-points that were run, and counts the dopant's own bands. It's negative where they overlap, and isn't given where the carriers are clearly free or a band is partly filled."], "members": [{"member": "1.56% of the Al sites (3.4×10²⁰ cm⁻³)", "note": "In r²SCAN, TASK and LAK it has a moment. In TASK and LAK other states lie between the host's edges, so the cell's own gap is narrower.", "TASK": 0.086, "LAK": 0.095}, {"member": "3.12% of the Al sites (6.8×10²⁰ cm⁻³)", "note": "In HSE06, r²SCAN, TASK and LAK it has a moment. In HSE06, TASK and LAK other states lie between the host's edges, so the cell's own gap is narrower.", "HSE06": 0.056, "TASK": 0.052, "LAK": 0.026}, {"member": "6.25% of the Al sites (1.4×10²¹ cm⁻³)", "note": "In HSE06, r²SCAN, TASK and LAK it has a moment. In r²SCAN its carriers are neither clearly free nor clearly bound. In HSE06, TASK and LAK other states lie between the host's edges, so the cell's own gap is narrower.", "HSE06": 0.112, "TASK": 0.086, "LAK": 0.056}], "agreement": {"margin": 0.01, "all methods": {"on_each_member's_sign": {"agree": 3, "disagree": 0}, "on_each_pair's_order": {"agree": 2, "disagree": 0, "too_close_to_tell": 1}}, "LAK against TASK": {"on_each_member's_sign": {"agree": 3, "disagree": 0}, "on_each_pair's_order": {"agree": 2, "disagree": 0, "too_close_to_tell": 1}, "mean_difference": -0.0157, "mean_absolute_difference_as_percent_of_the_mean_size": 29.0, "mean_absolute_difference_in_changes_between_members_as_percent_of_their_mean_size": 114.7}, "HSE06 against TASK": {"on_each_member's_sign": {"agree": 2, "disagree": 0}, "on_each_pair's_order": {"agree": 1, "disagree": 0}, "mean_difference": 0.015, "mean_absolute_difference_as_percent_of_the_mean_size": 21.7, "mean_absolute_difference_in_changes_between_members_as_percent_of_their_mean_size": 64.7}}}, {"quantity": "the change in the gap between the host's band edges, at the undoped lattice, in eV", "methods_and_checks": ["Plane-wave PAW calculations in VASP 6.6.1 (our patched build) of ordered supercells with the undoped lattice, on r²SCAN's structures (with rVV10 in a layered host), with no spin–orbit coupling. Our own script unfolds their bands onto the host's. None of these functionals has the carriers' dynamical screening, which narrows a real doped crystal's gap, and only the hybrid has part of their exchange. The gap's narrowing by carriers missed our check: for Si in β-Ga₂O₃ and Zn in GaAs, HSE06 gave only about 12% of that inferred from measurements, and the meta-GGAs about 5%. For 11 isovalent dopants in tetrahedral hosts and In₂O₃, HSE06's change of gap, with the lattice free, always had the measured sign, and a median error of 0.02 eV, or 18% (15 to 34% in the meta-GGAs). It missed our check on the differences between one host's dopants. The array's shape matters. For 147 dopants in two shapes of cell, scaled to one concentration, r²SCAN's change of gap differed by a median of 0.012 eV (28% of it), and for one in ten by over 0.04 eV, or more than its own size. The edges are the host's own, at Γ and at X, and each is the mean of any states that the dopant splits, at one k-point of the cell. Its own states, a split-off one or another valley may lie further into the gap."], "members": [{"member": "1.56% of the Al sites (3.4×10²⁰ cm⁻³)", "note": "In r²SCAN, TASK and LAK it has a moment. In TASK and LAK other states lie between the host's edges, so the cell's own gap is narrower.", "r²SCAN": -0.004, "TASK": -0.006, "LAK": -0.006}, {"member": "3.12% of the Al sites (6.8×10²⁰ cm⁻³)", "note": "In HSE06, r²SCAN, TASK and LAK it has a moment. In HSE06, TASK and LAK other states lie between the host's edges, so the cell's own gap is narrower.", "HSE06": -0.007, "r²SCAN": -0.006, "TASK": -0.012, "LAK": -0.012}, {"member": "6.25% of the Al sites (1.4×10²¹ cm⁻³)", "note": "In HSE06, r²SCAN, TASK and LAK it has a moment. In r²SCAN its carriers are neither clearly free nor clearly bound. In HSE06, TASK and LAK other states lie between the host's edges, so the cell's own gap is narrower.", "HSE06": -0.011, "r²SCAN": -0.009, "TASK": -0.022, "LAK": -0.02}], "agreement": {"margin": 0.01, "all methods": {"on_each_member's_sign": {"agree": 0, "disagree": 0, "too_close_to_tell": 3}, "on_each_pair's_order": {"agree": 0, "disagree": 0, "too_close_to_tell": 3}}, "TASK against r²SCAN": {"on_each_member's_sign": {"agree": 0, "disagree": 0, "too_close_to_tell": 3}, "on_each_pair's_order": {"agree": 0, "disagree": 0, "too_close_to_tell": 3}, "mean_difference": -0.007, "mean_absolute_difference_as_percent_of_the_mean_size": null, "mean_absolute_difference_in_changes_between_members_as_percent_of_their_mean_size": null}, "LAK against r²SCAN": {"on_each_member's_sign": {"agree": 0, "disagree": 0, "too_close_to_tell": 3}, "on_each_pair's_order": {"agree": 0, "disagree": 0, "too_close_to_tell": 3}, "mean_difference": -0.00633, "mean_absolute_difference_as_percent_of_the_mean_size": null, "mean_absolute_difference_in_changes_between_members_as_percent_of_their_mean_size": null}, "HSE06 against r²SCAN": {"on_each_member's_sign": {"agree": 0, "disagree": 0, "too_close_to_tell": 2}, "on_each_pair's_order": {"agree": 0, "disagree": 0, "too_close_to_tell": 1}, "mean_difference": -0.0015, "mean_absolute_difference_as_percent_of_the_mean_size": null, "mean_absolute_difference_in_changes_between_members_as_percent_of_their_mean_size": null}}}, {"quantity": "the change in the gap once the lattice is free, in eV", "methods_and_checks": ["Plane-wave PAW calculations in VASP 6.6.1 (our patched build) of ordered supercells with the undoped lattice, on r²SCAN's structures (with rVV10 in a layered host), with no spin–orbit coupling. Our own script unfolds their bands onto the host's. None of these functionals has the carriers' dynamical screening, which narrows a real doped crystal's gap, and only the hybrid has part of their exchange. The gap's narrowing by carriers missed our check: for Si in β-Ga₂O₃ and Zn in GaAs, HSE06 gave only about 12% of that inferred from measurements, and the meta-GGAs about 5%. For 11 isovalent dopants in tetrahedral hosts and In₂O₃, HSE06's change of gap, with the lattice free, always had the measured sign, and a median error of 0.02 eV, or 18% (15 to 34% in the meta-GGAs). It missed our check on the differences between one host's dopants. The array's shape matters. For 147 dopants in two shapes of cell, scaled to one concentration, r²SCAN's change of gap differed by a median of 0.012 eV (28% of it), and for one in ten by over 0.04 eV, or more than its own size. The edges are the host's own, at Γ and at X, and each is the mean of any states that the dopant splits, at one k-point of the cell. Its own states, a split-off one or another valley may lie further into the gap. To that is added the undoped host's change of gap, in r²SCAN, under the strain that would free the doped cell."], "members": [{"member": "1.56% of the Al sites (3.4×10²⁰ cm⁻³)", "note": "In r²SCAN, TASK and LAK it has a moment. In TASK and LAK other states lie between the host's edges, so the cell's own gap is narrower.", "r²SCAN": -0.001, "TASK": -0.004, "LAK": -0.004}, {"member": "3.12% of the Al sites (6.8×10²⁰ cm⁻³)", "note": "In HSE06, r²SCAN, TASK and LAK it has a moment. In HSE06, TASK and LAK other states lie between the host's edges, so the cell's own gap is narrower.", "HSE06": -0.002, "r²SCAN": -0.001, "TASK": -0.007, "LAK": -0.006}, {"member": "6.25% of the Al sites (1.4×10²¹ cm⁻³)", "note": "In HSE06, r²SCAN, TASK and LAK it has a moment. In r²SCAN its carriers are neither clearly free nor clearly bound. In HSE06, TASK and LAK other states lie between the host's edges, so the cell's own gap is narrower.", "HSE06": 0.0, "r²SCAN": 0.001, "TASK": -0.011, "LAK": -0.01}], "agreement": {"margin": 0.01, "all methods": {"on_each_member's_sign": {"agree": 0, "disagree": 0, "too_close_to_tell": 3}, "on_each_pair's_order": {"agree": 0, "disagree": 0, "too_close_to_tell": 3}}, "TASK against r²SCAN": {"on_each_member's_sign": {"agree": 0, "disagree": 0, "too_close_to_tell": 3}, "on_each_pair's_order": {"agree": 0, "disagree": 0, "too_close_to_tell": 3}, "mean_difference": -0.007, "mean_absolute_difference_as_percent_of_the_mean_size": null, "mean_absolute_difference_in_changes_between_members_as_percent_of_their_mean_size": null}, "LAK against r²SCAN": {"on_each_member's_sign": {"agree": 0, "disagree": 0, "too_close_to_tell": 3}, "on_each_pair's_order": {"agree": 0, "disagree": 0, "too_close_to_tell": 3}, "mean_difference": -0.00633, "mean_absolute_difference_as_percent_of_the_mean_size": null, "mean_absolute_difference_in_changes_between_members_as_percent_of_their_mean_size": null}, "HSE06 against r²SCAN": {"on_each_member's_sign": {"agree": 0, "disagree": 0, "too_close_to_tell": 2}, "on_each_pair's_order": {"agree": 0, "disagree": 0, "too_close_to_tell": 1}, "mean_difference": -0.001, "mean_absolute_difference_as_percent_of_the_mean_size": null, "mean_absolute_difference_in_changes_between_members_as_percent_of_their_mean_size": null}}}, {"quantity": "the lattice's mean linear strain over the dopants' density, in Å³", "methods_and_checks": ["r²SCAN in VASP 6.6.1 (our patched build): the stress of an ordered supercell, relaxed at the undoped lattice, over the host's stiffness. Against measured lattices, for 17 dopants in Si, Ge, diamond, GaAs, GaSb and two oxides, the median error in the strain over the dopants' density was 0.25 Å³, or 9%, with every sign right, which passed our check. In those oxides, Nb's in SrTiO₃ was 1% too large, and Sn's in In₂O₃ 37% too small. It has no layered host."], "members": [{"member": "1.56% of the Al sites (3.4×10²⁰ cm⁻³)", "note": "In r²SCAN, TASK and LAK it has a moment. In TASK and LAK other states lie between the host's edges, so the cell's own gap is narrower.", "r²SCAN": 1.58}, {"member": "3.12% of the Al sites (6.8×10²⁰ cm⁻³)", "note": "In HSE06, r²SCAN, TASK and LAK it has a moment. In HSE06, TASK and LAK other states lie between the host's edges, so the cell's own gap is narrower.", "r²SCAN": 1.68}, {"member": "6.25% of the Al sites (1.4×10²¹ cm⁻³)", "note": "In HSE06, r²SCAN, TASK and LAK it has a moment. In r²SCAN its carriers are neither clearly free nor clearly bound. In HSE06, TASK and LAK other states lie between the host's edges, so the cell's own gap is narrower.", "r²SCAN": 1.7}]}]}